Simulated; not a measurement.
{"formula": "MgF2", "space_group": "Pbcn", "property": "Raman spectrum", "method": {"name": "harmonic modes at Γ, from force constants, Born charges and Raman tensors by perturbation theory in r²SCAN, with Placzek's formula for a powder's areas at 532 nm and 300 K, off resonance", "program": "The DFT code, with our own scripts for the modes, their symmetries and their areas", "known_error": "In our tests on 40 insulators, half of 110 measured Raman lines were met within 1.4%, and nine in ten within 7%; the line of largest area was the one that is measured strongest in 8 of 10 crystals (whose spectra we took from memory), and no efficiency was set against a measured one."}, "notes": ["Strongest means of largest area. Widths aren't calculated, and a narrow line may stand taller.", "Only a few kinds of bond are examined in naming a mode's motion, so it may also stretch others.", "The remaining notes are on the crystal's structure and ground state.", "The gap of a halide in r²SCAN is typically 25 to 35% too narrow, by our tests."], "structure": {"cell": {"a": 4.582, "b": 5.554, "c": 5.045}, "sites": [["Mg", "4c", 0, 0.1565, 0.25], ["F", "8d", 0.2297, 0.1151, 0.5822]], "relaxed_in": "r²SCAN", "starting_structure": "a calculated one from the Materials Cloud three-dimensional crystals database, as copied in the data set Massive Atomic Diversity"}, "values": {"lines_allowed_by_symmetry": 18, "strongest_line_cm-1": 188, "strongest_line_percent_of_area": 56, "strongest_line_efficiency_1e-9_per_cm_per_sr": 1.2, "total_efficiency_1e-9_per_cm_per_sr": 2.1, "lines": [{"frequency_cm-1": 149, "symmetry": "B3g", "area_percent_of_strongest": 3, "kinetic_energy_and_motion": "F 97%"}, {"frequency_cm-1": 188, "symmetry": "Ag", "area_percent_of_strongest": 100, "kinetic_energy_and_motion": "F 70%, Mg 30%"}, {"frequency_cm-1": 232, "symmetry": "B1g", "area_percent_of_strongest": "<1", "kinetic_energy_and_motion": "F 75%, Mg 25%"}, {"frequency_cm-1": 245, "symmetry": "B3g", "area_percent_of_strongest": "<1", "kinetic_energy_and_motion": "Mg 74%, F 26%"}, {"frequency_cm-1": 254, "symmetry": "Ag", "area_percent_of_strongest": 16, "kinetic_energy_and_motion": "F 71%, Mg 29%"}, {"frequency_cm-1": 256, "symmetry": "B1g", "area_percent_of_strongest": 1, "kinetic_energy_and_motion": "F 68%, Mg 32%"}, {"frequency_cm-1": 283, "symmetry": "B1g", "area_percent_of_strongest": "<1", "kinetic_energy_and_motion": "Mg 63%, F 37%"}, {"frequency_cm-1": 285, "symmetry": "B2g", "area_percent_of_strongest": 3, "kinetic_energy_and_motion": "F 90%"}, {"frequency_cm-1": 300, "symmetry": "Ag", "area_percent_of_strongest": 11, "kinetic_energy_and_motion": "F 83%, Mg 17%"}, {"frequency_cm-1": 334, "symmetry": "B2g", "area_percent_of_strongest": 8, "kinetic_energy_and_motion": "F 95%"}, {"frequency_cm-1": 335, "symmetry": "B3g", "area_percent_of_strongest": "<1", "kinetic_energy_and_motion": "F 97%"}, {"frequency_cm-1": 390, "symmetry": "B1g", "area_percent_of_strongest": 3, "kinetic_energy_and_motion": "Mg 54%, F 46%; stretches Mg–F"}, {"frequency_cm-1": 410, "symmetry": "B2g", "area_percent_of_strongest": 1, "kinetic_energy_and_motion": "Mg 60%, F 40%"}, {"frequency_cm-1": 455, "symmetry": "B3g", "area_percent_of_strongest": 3, "kinetic_energy_and_motion": "Mg 52%, F 48%; stretches Mg–F"}, {"frequency_cm-1": 477, "symmetry": "Ag", "area_percent_of_strongest": 27, "kinetic_energy_and_motion": "F 76%, Mg 24%; stretches Mg–F"}, {"frequency_cm-1": 493, "symmetry": "B3g", "area_percent_of_strongest": "<1", "kinetic_energy_and_motion": "Mg 67%, F 33%; stretches Mg–F"}, {"frequency_cm-1": 510, "symmetry": "B1g", "area_percent_of_strongest": "<1", "kinetic_energy_and_motion": "F 74%, Mg 26%; stretches Mg–F"}, {"frequency_cm-1": 525, "symmetry": "B2g", "area_percent_of_strongest": "<1", "kinetic_energy_and_motion": "F 76%, Mg 24%; stretches Mg–F"}], "optical_modes_by_where_symmetry_allows_them": {"Raman": "4Ag + 5B1g + 4B2g + 5B3g", "infrared": "4B1u + 3B2u + 4B3u", "neither Raman nor infrared": "4Au"}, "mean_electronic_permittivity": 1.97}, "measured": ["Measured on MgF2 (rutile, P42/mnm): electronic permittivity 1.9.", "Measured on MgF2 (rutile, P42/mnm): electronic permittivity 1.91."], "ground_state": {"method": "r²SCAN", "program": "dft", "energy_above_hull_meV_per_atom": 7, "magnetic_order": "none"}, "notes_on_the_results": {"notes": ["In the vibration at 188 cm⁻¹, with the largest move of an atom taken as 0.1 Å, the first-order changes of length include 0.00 to +0.02 Å for Mg–F (1.96 to 2.02 Å long, and changing most at 2.02).", "A separate calculation of its harmonic spectrum, by frozen waves, found no imaginary mode at its own wavevectors.", "The remaining notes are on the crystal's structure and ground state.", "The crystal lies 7 meV per atom above another structure of this formula, one from the Materials Project in space group P4_2/mnm."]}, "run_times": {"this_property": ["r²SCAN DFPT Γ-point phonons, permittivity and Born charges with their ground state (12 atoms, 72 k-points, further k-points of its own for the field's response): 13 s on 16 vCPUs (AMD EPYC).", "r²SCAN DFPT Raman tensors and χ⁽²⁾ with their ground state (12 atoms, 36 k-points, 80-point k-mesh for the density and further k-points of its own for the field's response): 14 s on 16 vCPUs (AMD EPYC).", "Together these used 7.2 vCPU-minutes."]}}